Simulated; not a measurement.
{"formula": "GaSe", "space_group": "P6_3/mmc", "property": "point defect", "of": {"defect": "Ga vacancy"}, "method": {"name": "r²SCAN+rVV10 supercell at one k-point, searched from several starting structures in PBEsol, corrected for its size, and set against HSE06's band edges", "program": "VASP 6.6.1, with our DFT code for the band edges and the permittivity, and pydefect 0.10.1 for the correction", "known_error": "This sort of defect wasn't checked systematically, but donors' levels deeper than 0.1 eV were 0.4 eV from measured ones on average, and anion vacancies' 0.6 eV; formation energies were 0.5 eV off for Schottky and Frenkel pairs, nearly all in halides, and a like calculation of neutral oxygen vacancies was 0.8 eV off."}, "notes": ["Charges from +3 to −3 were calculated, in a supercell of 56 atoms whose images lie 9.9 Å apart. There, at one mean-value k-point, away from Γ, VASP relaxed 22 defect structures with PBEsol, and then, with r²SCAN+rVV10, the best at each charge that the defect held. A relaxation stops, often at its first step in the second functional, once it is predicted to gain under 4 meV more in the first or 8 meV in the second, and that gain is counted. One that runs out of steps may have up to 50 meV left. The size correction (after Kumagai and Oba) uses a static permittivity of 6.0 to 10.3 by axis.", "Two or more of the vacancy's holes can bond the anions around it in many ways, and the search began from few of those. In our tests on cations' vacancies a wider one lowered some states by over 1 eV, and changed the stable charges of 25 of 38, mostly by adding a positive one low in the gap. So at the charges that hold that many holes the energy may be too high, and a stable charge or a level may be missing or wrong.", "The remaining notes are on the crystal's structure and ground state.", "The gap in r²SCAN+rVV10 is typically 20 to 30% too narrow, by our tests."], "caution": "Some of these results are doubtful; see the notes after them.", "structure": {"cell": {"a": 3.754, "c": 16.115}, "sites": [["Ga", "4f", "1/3", "2/3", 0.1745], ["Se", "4f", "1/3", "2/3", 0.6027]], "relaxed_in": "r²SCAN+rVV10", "starting_structure": "a measured one from the Crystallography Open Database"}, "values": {"host_band_gap_eV": 1.88, "stable_charges": [0, -1, -2, -3], "further_charges_may_be_stable": true, "transition_levels": [{"charges": "0/-1", "above_valence_band_eV": 0.06, "below_conduction_band_eV": 1.82, "kind": "shallow acceptor"}, {"charges": "-1/-2", "above_valence_band_eV": 1.67, "below_conduction_band_eV": 0.21}, {"charges": "-2/-3", "above_valence_band_eV": 1.7, "below_conduction_band_eV": 0.18}], "formation_energy_with_fermi_level_at_valence_band_top_eV": {"+1": 3.0, "0": 2.42, "-1": 2.49, "-2": 4.16, "-3": 5.85}, "formation_energy_with_fermi_level_in_mid_gap_eV": 1.55, "growth_for_these_energies": {"favours_the_defect": "most", "chemical_potentials_from_elements_at_0_K_eV": {"Ga": -0.59}, "in_equilibrium_with": ["solid Ga₂Se₃ from the Materials Project"]}, "opposite_growth": {"chemical_potentials_from_elements_at_0_K_eV": {"Ga": 0.0}, "in_equilibrium_with": ["elemental Ga"], "adds_to_formation_energy_eV": 0.59}, "unpaired_electrons": {"-1": 0, "-2": 1, "-3": 0}, "capture_of_a_carrier": {"charge_before": -2, "captures": "hole", "zero_phonon_line_eV": 1.67, "relaxation_energy_eV": 0.4, "mean_phonon_energy_meV": 12, "huang_rhys_factor": 33.9, "classical_barrier_to_nonradiative_capture_eV": 1.02, "emission_peak_if_radiative_eV": 1.27, "emission_width_at_300_K_eV": 0.34}}, "ground_state": {"method": "r²SCAN+rVV10", "program": "our DFT code", "energy_above_hull_meV_per_atom": 0, "magnetic_order": "none"}, "notes_on_the_results": {"notes": ["Aligned by the mean electrostatic potential, HSE06's valence-band top lies 0.19 eV below r²SCAN+rVV10's, and its conduction-band bottom 0.26 eV above r²SCAN+rVV10's, whose gap is 1.44 eV with the supercell's settings. Unless it is said below, a deep level stays put while those edges move, so its depth changes by that edge's shift.", "The level (0/−1) is shallow: no deeper state of its hole was found by a search that began in PBEsol, and a hydrogen-like model with a calculated band mass of 0.34 free-electron masses binds it by roughly 0.063 eV. No positive state was found to be stable in the gap (though the crossing (+1/−1) lies only 0.26 eV inside the valence band).", "At a charge of −1, its nearest Ga (at first 2.43 Å away) moves about 0.8 Å inwards, and its 3 nearest Se (at first 2.46 Å away) move by up to 0.1 Å outwards and 0.6 Å inwards. At a charge of −2, with one unpaired electron and 36% of the atoms' spin on one Ga, one Ga atom nearby moves 1.1 Å, to lie between two empty sites, and then has 6 Se at 2.81 to 3.09 Å. At a charge of −3, one Ga atom nearby moves 1.1 Å, to lie between two empty sites, and then has 6 Se at 2.99 to 3.30 Å.", "At a charge of +1 it or the atoms near it can rearrange, but the best such structure that was found misses being stable by 0.58 eV where it comes nearest: one Se atom nearby moves 1.2 Å towards the site, and then has 3 Ga at 2.51 to 2.54 Å, while one other Se atom moves 0.6 Å towards the site.", "At a charge of −2 the defect can capture a hole from the valence-band top, which frees 1.67 eV. The atoms then move, by 9.1 amu^½ Å in mass-weighted distance, and give 0.40 eV to phonons, so the emission peaks at 1.27 eV. Of that relaxation, 0.10 eV is the correction for the cell's size, mostly for the ions' polarisation beyond it. The motion and its forces are only those within the cell. By the forces that set off that motion, the phonons' mean energy is 12 meV, and so the Huang–Rhys factor is 34. That makes the band 0.16 eV wide at half its height in the cold, and 0.34 eV at 300 K. The two states' parabolas cross 1.0 eV up, which is the classical barrier to capture without light. Any error in HSE06's gap passes into these energies. Stiff modes rule the phonons' mean energy, so the Huang–Rhys factor is a lower bound. In our tests in GaN, this method's emission peaks were 0.15 to 0.9 eV too low.", "That near the conduction-band bottom, and at so high a charge, (−1/−2) and (−2/−3) may not lie in the gap at all, given the error of the correction for the cell's size.", "The size correction reaches 2.0 eV, so the energy at a charge of −3 is less sure. The level (−1/−2) lies inside r²SCAN's own conduction band, and would leave the gap if it moved with that edge to HSE06's. The level (−2/−3) lies inside r²SCAN's own conduction band, and would leave the gap if it moved with that edge to HSE06's. The charge −2 is stable by only 0.01 eV, which is within this method's error, so it may not be stable at all. Only the nearest neighbours are listed, so longer bonds may be left out."]}, "run_times": {"this_property": ["Our DFT code, r²SCAN single point, 2 runs (8 atoms): 7 s (72 k-points) and 7 s (300 k-points) on 4 vCPUs (AMD EPYC).", "Our DFT code, r²SCAN single point with band energies, 3 runs (8 atoms): from 6 s (72 k-points, bands at 8 k-points) to 11 s (72 k-points, bands at 56 k-points) on 4 vCPUs (AMD EPYC), summing to 23 s.", "Our DFT code, HSE06 single point with band energies (8 atoms, 98 k-points, bands at 3 k-points): 51 s on 16 vCPUs (AMD EPYC).", "Our DFT code, r²SCAN DFPT Γ-point phonons, permittivity and Born charges with their ground state (8 atoms, 128 k-points, 432-point k-mesh for the density and further k-points of its own for the field's response): 32 s on 16 vCPUs (AMD EPYC).", "pydefect, finite-size charge corrections, 26 runs: 2 to 3 s each on 4 vCPUs, summing to 71 s.", "Its runs, timed or not, include those on the perfect crystal, and any on an element, but not those behind its hull of competing phases."]}}